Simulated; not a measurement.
{"property": "migration barrier of a dopant or an impurity", "host": "InP", "host_structure": "zinc-blende", "guest": "Ge", "defect": "interstitial Ge", "charge": 2, "unpaired_electrons": 0, "choice_of_charge": "A rough first look in r²SCAN tried the charges +4, +2 and 0. This one was taken as the lowest of those over part of the gap. It needn't be the stable one at a given Fermi level.", "definition": "The highest point of the lowest path that was found on which the guest can travel without end in at least one direction, counted from the defect's lowest form (a form is a relaxed local minimum), at a fixed charge and spin. As for diffusion in equilibrium, the path needn't pass through that form, though a guest that starts there has to get out of it first. The guest may take a host atom's site while that atom stays beside it (within 3.3 Å for the lowest form, unless the path has a lower one, and about 4.7 Å on the way, or 0.3 Å more in the larger cell). It leaves out the energy to form the defect, and any trapping at others.", "method": "Plane-wave PAW DFT in our DFT code, on the host's r²SCAN lattice, with the supercell fixed and all atoms free. Forms were relaxed from many starts and joined by climbing-image elastic bands, in r²SCAN at 420 eV, in 64 sites with 2×2×2 k-points. The search then went on from its low forms and hops in 216 sites with one mean-value k-point. In all it took 65 relaxations and 40 bands in r²SCAN. r²SCAN's barrier is from single points on the deciding structures, at 520 eV with 2×2×2 k-points. HSE06's adds to each of those the change from r²SCAN to HSE06 in the 64-site cell, where both relaxed the forms and the bands. HSE06 had no search of its own. The barrier has no spin polarisation. Single points at 420 eV, with the searches' k-points, then tested the lowest form and the highest saddle against r²SCAN's triplet and, if that lay under 2.5 eV above, against a start with opposite spins. Warnings about magnetism can come from those. A charged cell has a uniform background, and no correction, which would nearly cancel in a barrier. There is no zero-point, thermal, spin–orbit or added dispersion term.", "known_errors": "Against measured barriers of interstitials, r²SCAN missed 13 in covalent semiconductors, mostly silicon, by 0.11 eV on average (at worst 0.75 too low); 5 of H, Li and He in TiO₂, SnO₂ and In₂O₃ by 0.42 eV on average (at worst 1.15 too low); and 10 loosely measured ones, most in nitrides, by 0.43 eV on average (at worst 1.15 too low). HSE06 did about as well. None was of a halogen or in HfO₂, ZrO₂ or Al₂O₃, and a measured barrier can include trapping or be along a harder direction. The search can miss a lower form or path. A second one, with other random starts and twice the effort, moved 3 of 97 barriers by over 0.1 eV. VASP, on the same structures, came within 0.02 eV of 18 r²SCAN barriers of closed-shell defects in hosts with a gap, on average, and 0.11 at worst.", "migration_barrier_eV": {"r2SCAN": 1.29, "HSE06": 1.37}, "r2SCAN_barrier_is_for_travel": "in all three dimensions", "directions": {"about": "These are r²SCAN's as relaxed, and those by extent count from form A. Directions and planes are in the conventional cell, and stand for their equivalents, which together may span more dimensions than one path does. All but the lowest had a lighter search, and so are upper bounds.", "r2SCAN_barriers_by_extent_of_travel_eV": {"in all three dimensions": 1.3}}, "path": {"about": "Structures and energies here are r²SCAN's as relaxed, before the final single points, and energies count from form A. A letter stands for all of a form's copies by symmetry, and a hop may be taken either way. Up to five of the lowest forms are listed, with those on the path. Other atoms than those named may lie well off their sites.", "forms": {"A": {"r2SCAN_energy_eV": 0.0, "is": "Ge between the sites. Nearest to the guest are 4 P at 2.53 to 2.54 Å and 6 In at 3.13 to 3.14 Å."}, "B": {"r2SCAN_energy_eV": 0.47, "is": "Ge between the sites. Nearest to the guest are 3 P at 2.65 to 2.66 Å, 4 In at 2.82 to 3.02 Å and 3 P at 3.21 to 3.22 Å."}, "C": {"r2SCAN_energy_eV": 0.48, "is": "Ge between the sites. Nearest to the guest are 3 P at 2.69 to 2.71 Å, 4 In at 2.73 to 2.92 Å and 3 P at 3.14 to 3.17 Å."}, "D": {"r2SCAN_energy_eV": 1.3, "is": "Ge 0.5 Å from a site of P, with a displaced P atom 2.1 Å from it. Nearest to the guest are 1 P at 2.12 Å."}, "E": {"r2SCAN_energy_eV": 1.43, "is": "Ge on a site of In, with a displaced In atom 3.1 Å from it. Nearest to the guest are 4 P at 2.39 to 2.55 Å."}}, "hops": [{"hop": 1, "between": ["A", "B"], "largest_moves": "Ge by 2.7 Å", "r2SCAN_energies_along_it_eV": [0.0, 0.31, 1.3, 0.71, 0.47, 0.48, 0.47], "is_the_highest": true}], "a_sequence_of_hops_that_repeats": [1, 1], "at_the_highest_saddle": "Nearest to the guest are 3 P at 2.47 Å and 3 In at 2.84 Å."}, "r2SCAN_as_relaxed_by_sites_in_the_supercell_eV": {"64": 1.31, "216": 1.3, "64, for the larger cell's form and saddle": 1.31}, "structures": {"about": "The cells are the host's r²SCAN ones. The atoms are those within 4.5 Å of the guest, in Å from it, as r²SCAN relaxed them. The saddle needn't lie beside the lowest form.", "space_group": "F-43m (216)", "conventional_cell_ang": [[5.907, 0.0, 0.0], [0.0, 5.907, 0.0], [0.0, 0.0, 5.907]], "supercell_ang": [[0.0, -17.722, 0.0], [-17.722, 0.0, 0.0], [0.0, 0.0, -17.722]], "lowest_form": ["Ge 0.00 0.00 0.00", "P -1.47 -1.46 1.46", "P 1.47 -1.46 -1.47", "P 1.46 1.47 1.46", "P -1.46 1.47 -1.47", "In 0.00 -3.13 0.00", "In -3.13 0.01 -0.01", "In 0.00 0.01 3.13", "In 0.00 0.00 -3.13", "In 3.14 0.00 0.00", "In 0.01 3.14 0.00"], "highest_saddle": ["Ge 0.00 0.00 0.00", "P 2.16 -0.84 -0.85", "P -0.84 2.16 -0.84", "P -0.85 -0.84 2.16", "In 0.77 0.77 -2.63", "In -2.63 0.77 0.77", "In 0.77 -2.63 0.77", "P 2.14 2.13 2.14", "In 0.68 3.65 0.68", "In 3.66 0.68 0.68", "In 0.68 0.68 3.66", "In -2.25 -2.25 -2.25", "P -0.81 -0.81 -3.81", "P -3.81 -0.81 -0.81", "P -0.81 -3.81 -0.81"]}, "warnings_in_any_run_including_those_set_aside": {"cutoff_below_recommended": "The cutoff of 420 eV is below the recommended 500 eV.", "neb_end_point": "The last end point is at least 0.009 eV higher than another geometry on the same side of the energy maximum, so the barrier from this end point is underestimated.", "lost_moment": "An atom or the cell lost its initial magnetic moment."}, "run_times": ["a first look at one charge, with several r²SCAN relaxations side by side, in our DFT code (65 atoms): 426 s on 16 vCPUs (AMD EPYC).", "a stretch of the search, which is many r²SCAN relaxations and elastic bands, in our DFT code, 2 runs (65 atoms): 3,118 to 6,043 s each on 16 vCPUs (AMD EPYC).", "r²SCAN single point, in our DFT code, 2 runs (65 atoms): 55 to 58 s each on 16 vCPUs (AMD EPYC).", "a stretch of the search, which is many r²SCAN relaxations and elastic bands, in our DFT code (217 atoms): 5,440 s on 32 vCPUs (AMD EPYC).", "r²SCAN single point, at the higher cutoff and on the finer mesh, in our DFT code, 4 runs (217 atoms): 371 to 448 s each on 16 vCPUs (AMD EPYC).", "relaxations in r²SCAN and then in HSE06, in our DFT code (65 atoms): 190 s on 16 vCPUs (AMD EPYC).", "elastic bands in r²SCAN and then in HSE06, with their ends' relaxations, in our DFT code, 3 runs (65 atoms): 1,070 to 1,105 s each on 16 vCPUs (AMD EPYC).", "HSE06 single point, in our DFT code (65 atoms): 224 s on 16 vCPUs (AMD EPYC).", "r²SCAN single points that test a closed shell against spin-polarised states, in our DFT code (217 atoms): 539 s on 32 vCPUs (AMD EPYC).", "r²SCAN and HSE06 single points that test a closed shell against spin-polarised states, in our DFT code, 2 runs (65 atoms): 909 to 1,750 s each on 16 vCPUs (AMD EPYC)."]}